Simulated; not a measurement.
{"material": "amorphous Zr₅₀La₃₄Ge₁₆ oxide", "family": "optical oxide films and glasses", "design": {"base": "Zr", "second": "La", "second_percent": 34, "third": "Ge", "third_percent": 16, "fourth": null, "fourth_percent": 0}, "nominal_atomic_percent": {"Ge": 5.65, "La": 12.01, "O": 64.66, "Zr": 17.67}, "method": "One cell of this glass, which learned potentials quenched from the melt and DFT then relaxed. One cell's values scatter about the glass's. Springs kept the hot anions from pairing. So fast a quench leaves more disorder than a real glass has, and the composition may really crystallise or unmix. VASP then calculated the cells in r²SCAN+rVV10 at one k-point, without spin. A cell counts as relaxed if no force is over 0.15 eV/Å. A learned potential proposes how the ions follow a strain or a field, and directions in which it slides are pinned. That can leave one cell's modulus a fifth too high. The moduli are Voigt's averages, an upper bound. Neighbours are counted within 1.32 times the cation's usual distance to its three nearest anions, and their means are over the cations. The mean bond length averages each kind of bond's median. The formation energy is from the elements' crystals and molecules, whose runs had their own cutoff and k-meshes, with no correction. The electrons' responses are plain r²SCAN's. The spectrum is of independent electrons on a finer mesh, with the empty bands raised by HSE06's shift. Tauc's line is fitted where α is 30,000 to 200,000 per cm, and no gap is given where it ends well below the cells' lowest transitions. The index is at 633 nm, from ε∞ in a finite field, with that spectrum's dispersion.", "check_against_measurements": {"summary": "Against measurements on dense films and bulk glasses of oxides and oxynitrides, this method's mean error, and its root-mean-square error in a change, were: density 1% low and 5% (45 cases); Young's modulus 18% low and 21% (29 cases); index 1% high and 3% (34 cases); dielectric constant κ 3% low and 37% (76 cases); Tauc gap 13% low and 23% (31 cases, and 1 with no value). Over amorphous materials of all sorts, they were 1% high and 2% for 50 bond lengths, and 1% high and 13% for 53 coordination numbers. No formation energy or thermal conductivity was compared.", "properties": {"density": {"bar": "met", "least_change_taken_as_resolved": "12%"}, "Young's modulus": {"bar": "missed, with an error in a change of 21% (23% among films), against a bar of 11% and 64% for predicting no change", "least_change_taken_as_resolved": "26%"}, "refractive index": {"bar": "missed, with an error in a change of 4.1% among films, against a bar of 3.5% and 19% for predicting no change", "least_change_taken_as_resolved": "7%"}, "dielectric constant κ": {"bar": "missed, with an error in a change of 37% (45% among films), against a bar of 15% and 90% for predicting no change", "least_change_taken_as_resolved": "57%"}, "Tauc gap": {"bar": "missed, with an error in a change of 23%, against a bar of 9% and 39% for predicting no change", "least_change_taken_as_resolved": "26%"}, "mean bond length": {"bar": "missed, with an error in a change of 2.7% among films, against a bar of 2% and 22% for predicting no change", "least_change_taken_as_resolved": "4%"}, "mean coordination number": {"bar": "missed, with an error in a change of 13% (15% among films), against a bar of 10% and 69% for predicting no change", "least_change_taken_as_resolved": "17%"}}}, "known_limit": "In the comparison with measurements, five of nine films with much La or Zr had a calculated κ of 1.6 to 1.8 times the measured one, though two of LaLuO₃ had a third too little. So a rise in κ that comes from adding either may not be real.", "atoms_in_the_cell": {"Ge": 6, "La": 12, "O": 66, "Zr": 18}, "density_g_per_cm3": 5.637, "youngs_modulus_gpa": 109.955, "mean_coordination": 6.444, "mean_bond_length_angstrom": 2.239, "formation_energy_ev_per_atom": -3.377, "static_dielectric_constant": 20.85, "refractive_index": 2.072, "tauc_gap_ev": 5.254, "bulk_modulus_gpa": 96.647, "shear_modulus_gpa": 41.955, "electronic_dielectric_constant": 4.161, "hse06_gap_between_levels_at_gamma_ev": 4.81, "failures": [], "structure_from_the_learned_potential": {"cubic_cell_side_angstrom": 11.295, "positions_angstrom": {"Ge": [[1.887, 8.467, 6.565], [0.466, 9.984, 3.54], [7.824, 6.512, 4.302], [6.827, 2.591, 2.374], [7.87, 1.754, 7.038], [9.042, 11.084, 1.564]], "La": [[6.004, 11.177, 10.451], [8.287, 9.835, 5.274], [9.986, 4.86, 2.29], [0.935, 1.206, 0.832], [7.454, 5.679, 7.24], [1.604, 3.081, 8.664], [11.197, 5.031, 5.814], [4.979, 5.685, 2.393], [8.335, 2.55, 10.799], [3.364, 9.358, 1.429], [2.525, 2.901, 3.772], [7.355, 5.889, 10.935]], "O": [[3.59, 11.138, 10.994], [7.142, 7.74, 5.342], [5.666, 9.811, 0.935], [8.742, 8.12, 0.234], [8.363, 1.181, 8.61], [1.152, 0.41, 9.847], [3.587, 8.487, 9.775], [5.108, 7.123, 6.781], [10.258, 10.756, 4.038], [6.159, 1.709, 1.002], [1.599, 10.837, 2.554], [10.588, 10.323, 1.28], [5.775, 6.279, 9.17], [5.9, 7.086, 0.776], [0.136, 1.231, 7.423], [5.76, 7.976, 3.182], [1.058, 9.908, 5.348], [7.289, 4.024, 9.262], [6.117, 1.476, 6.598], [10.126, 10.015, 9.908], [4.802, 10.442, 8.438], [10.942, 4.482, 8.229], [2.461, 6.982, 7.611], [7.949, 3.392, 6.441], [4.143, 3.694, 5.213], [0.999, 5.262, 3.574], [9.194, 6.083, 5.284], [5.212, 4.415, 0.015], [10.047, 3.55, 4.241], [0.586, 1.624, 4.642], [5.808, 10.064, 5.511], [3.434, 4.481, 8.49], [2.371, 3.137, 10.928], [1.915, 4.109, 6.381], [6.896, 8.876, 9.281], [1.04, 7.324, 5.517], [9.08, 9.202, 7.301], [7.506, 2.029, 3.903], [8.834, 0.819, 5.896], [0.492, 3.554, 1.516], [10.963, 7.608, 9.715], [5.565, 4.373, 7.06], [1.426, 5.613, 10.114], [8.222, 6.792, 2.636], [9.468, 4.624, 11.116], [8.049, 10.101, 2.636], [9.578, 1.405, 2.138], [10.507, 1.952, 10.336], [5.363, 3.237, 3.095], [3.478, 9.272, 6.38], [1.45, 8.89, 11.125], [8.8, 6.501, 9.015], [3.28, 4.2, 1.864], [3.676, 6.351, 4.651], [11.251, 6.377, 0.864], [2.755, 6.748, 1.7], [2.795, 0.631, 7.696], [7.774, 3.861, 1.623], [3.222, 8.724, 3.71], [8.217, 0.14, 0.074], [3.032, 1.616, 1.891], [0.368, 8.36, 2.808], [1.375, 9.263, 8.108], [4.93, 2.144, 9.906], [3.287, 0.868, 5.224], [6.674, 5.166, 4.502]], "Zr": [[5.241, 4.023, 9.269], [1.932, 7.048, 3.599], [8.948, 8.611, 9.134], [4.845, 8.248, 4.981], [2.756, 10.597, 9.295], [1.728, 4.959, 0.832], [5.17, 8.098, 8.564], [4.14, 2.63, 0.6], [1.76, 7.562, 9.494], [10.561, 5.585, 9.81], [3.662, 5.217, 6.568], [6.08, 3.311, 5.182], [1.439, 0.485, 6.044], [6.992, 8.536, 1.665], [10.512, 0.47, 9.06], [9.787, 1.635, 4.203], [4.587, 11.295, 6.541], [10.864, 8.412, 0.522]]}}, "structure_relaxed_by_dft": {"cubic_cell_side_angstrom": 11.224, "positions_angstrom": {"Ge": [[1.904, 8.351, 6.501], [0.33, 9.923, 3.355], [7.856, 6.554, 4.173], [6.834, 2.575, 2.326], [7.77, 1.857, 6.972], [8.925, 11.072, 1.566]], "La": [[5.991, 11.147, 10.387], [8.229, 9.723, 5.428], [9.863, 4.703, 2.289], [0.944, 1.127, 0.745], [7.292, 5.709, 7.266], [1.396, 2.841, 8.573], [10.916, 5.03, 5.817], [4.769, 5.624, 2.63], [8.332, 2.562, 10.575], [3.414, 9.217, 1.227], [2.13, 2.924, 3.772], [7.121, 5.839, 10.993]], "O": [[3.523, 11.168, 10.919], [8.32, 7.421, 5.693], [5.707, 9.716, 0.913], [8.599, 8.184, 0.257], [8.148, 1.193, 8.538], [1.089, 0.332, 9.685], [3.521, 8.539, 9.745], [5.588, 7.479, 6.678], [10.078, 10.551, 4.127], [6.11, 1.63, 1.032], [1.619, 10.548, 2.364], [10.464, 10.202, 1.528], [5.581, 6.277, 9.136], [5.725, 7.095, 1.166], [0.113, 0.965, 7.224], [6.497, 7.975, 3.789], [1.127, 9.607, 5.091], [7.112, 4.061, 9.202], [6.02, 1.665, 6.491], [10.191, 9.894, 10.17], [4.802, 10.408, 8.349], [10.767, 4.474, 8.165], [2.721, 7.009, 7.573], [7.909, 3.506, 6.397], [4.017, 3.915, 4.898], [1.062, 5.282, 3.533], [9.191, 5.407, 4.402], [5.056, 4.432, 0.021], [10.568, 3.251, 4.291], [0.651, 1.099, 4.395], [5.826, 10.133, 5.479], [3.234, 4.285, 8.382], [2.338, 3.045, 10.833], [1.734, 3.925, 6.23], [6.838, 8.852, 9.298], [0.967, 7.121, 5.631], [9.184, 9.833, 7.715], [7.58, 2.227, 3.889], [8.702, 0.86, 5.868], [0.508, 3.457, 1.512], [10.876, 7.582, 9.579], [5.353, 4.406, 6.963], [1.41, 5.608, 10.025], [8.233, 6.751, 2.427], [9.286, 4.64, 11.006], [7.88, 10.21, 2.684], [9.539, 1.434, 2.121], [10.435, 1.923, 9.956], [5.379, 3.252, 3.028], [3.403, 9.341, 6.256], [1.411, 8.736, 11.088], [8.662, 6.541, 9.025], [3.209, 4.129, 1.883], [3.569, 6.543, 4.865], [11.099, 6.272, 0.788], [2.627, 6.659, 1.722], [2.804, 0.694, 7.633], [7.677, 3.857, 1.493], [3.529, 8.561, 3.425], [8.226, 0.154, 0.007], [2.899, 1.596, 1.918], [0.246, 8.205, 2.775], [1.337, 9.208, 7.989], [4.939, 2.117, 9.87], [3.293, 0.908, 5.169], [6.53, 5.355, 4.569]], "Zr": [[5.055, 3.994, 9.226], [1.835, 7.071, 3.607], [8.886, 8.625, 9.28], [4.809, 8.365, 4.957], [2.758, 10.579, 9.2], [1.693, 4.906, 0.808], [5.139, 8.132, 8.511], [4.078, 2.572, 0.676], [1.735, 7.527, 9.422], [10.436, 5.582, 9.757], [3.395, 5.069, 6.49], [5.98, 3.443, 5.095], [1.51, 0.219, 5.93], [7.08, 8.51, 1.759], [10.336, 0.213, 8.837], [9.773, 1.503, 4.213], [4.602, 0.157, 6.493], [10.794, 8.341, 0.589]]}}, "run_times": ["melt and quench on the learned potential PET-MAD-S 1.6 (with VASP's single points, to correct its pressure), 6 runs (99 to 102 atoms): 5,874 to 9,564 s each on 4 vCPUs (AMD EPYC, Intel Xeon).", "r²SCAN+rVV10 relaxation in VASP, 6 runs (99 to 102 atoms): 612 to 2,070 s each on 16 vCPUs (AMD EPYC, Intel Xeon).", "r²SCAN response to a field in VASP, 4 runs (99 to 102 atoms): 3,544 to 5,866 s each on 16 vCPUs (AMD EPYC).", "r²SCAN+rVV10 force constants in VASP, 4 runs (99 to 102 atoms): 1,568 to 2,455 s each on 16 vCPUs (AMD EPYC, Intel Xeon).", "r²SCAN+rVV10 elastic constants in VASP, 6 runs (99 to 102 atoms): 2,289 to 7,631 s each on 16 vCPUs (AMD EPYC).", "HSE06 levels in VASP, 4 runs (99 to 102 atoms): 331 to 592 s each on 16 vCPUs (AMD EPYC, Intel Xeon).", "r²SCAN optical spectrum in VASP, 4 runs (99 to 102 atoms): 882 to 1,525 s each on 16 vCPUs (AMD EPYC, Intel Xeon)."]}